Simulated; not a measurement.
{"formula": "PdAu2Zn2", "space_group": "R-3m", "property": "phonon-limited electrical resistivity", "method": {"name": "Harmonic phonons and their coupling to the electrons by linear response in PBEsol, with spin–orbit coupling, and then the Boltzmann equation, whose result our own script scales to the converged plasma energy", "program": "dft", "known_error": "In our tests on 16 heavy metals it gave 0.6 to 1.3 times the measured resistivities, and typically 0.85 times."}, "notes": ["The mesh of phonons stands for a supercell 13 Å wide. The electrons' smearing of 0.4 eV, with which the phonons were calculated, can hide a weak charge-density wave. For the sums over the Fermi surface, the phonons and their coupling were interpolated onto a much denser mesh.", "The resistivity that is given without an axis is the inverse of the conductivity's mean over directions, the mean free path is a mean too, and the plasma energy a root mean square.", "The wire is a square one along the best of three directions at right angles, whose walls scatter every electron diffusely. Wires in other directions may differ: in our two tests on cubic metals, they gave up to 7% more in NiAl, and about twice as much in ReO₃.", "In our tests on 19 superconductors, which were without spin–orbit coupling, λ in PBEsol missed the value inferred from experiment by a factor of 1.4 on average.", "It's in PBEsol since we don't run r²SCAN's linear response with spin–orbit coupling."], "caution": "Some of these results are doubtful; see the notes after them.", "values": {"resistivity_300K_microohm_cm": 8.7, "resistivity_by_axis_300K_microohm_cm": {"a": 7.3, "c": 14}, "resistivity_rise_300K_percent_per_K": 0.34, "resistivity_77K_microohm_cm": 1.9, "resistivity_of_8nm_wire_along_best_of_three_axes_300K_microohm_cm": 19, "current_weighted_mean_free_path_300K_nm": 15, "drude_lifetime_300K_fs": 13, "electronic_thermal_conductivity_by_wiedemann_franz_300K_W_per_m_K": 85, "plasma_energy_eV": 6.6, "plasma_energy_by_axis_eV": {"a": 7.2, "c": 5.0}, "root_mean_square_fermi_speed_1e6_m_per_s": 1.1, "states_of_both_spins_at_fermi_level_per_eV_per_atom": 0.21, "electron_phonon_coupling_lambda": 0.28, "transport_electron_phonon_coupling": 0.32, "phonon_energy_below_which_half_of_the_transport_coupling_lies_meV": 6.1, "phonon_energy_below_which_half_of_the_resistivity_at_77K_lies_meV": 5.2}, "structure": {"cell": {"a": 4.317, "c": 14.356}, "sites": [["Pd", "3a", 0, 0, 0], ["Au", "6c", 0, 0, 0.2126], ["Zn", "6c", 0, 0, 0.3977]], "relaxed_in": "r²SCAN", "starting_structure": "a calculated one from the Alexandria database"}, "ground_state": {"method": "r²SCAN", "program": "dft", "energy_above_hull_meV_per_atom": 17, "magnetic_order": "none"}, "notes_on_the_results": {"notes": ["The values aren't for the structure given, but for the one to which it relaxes again in PBEsol without spin–orbit coupling, where its volume is 2.2% smaller.", "In μΩ cm, the resistivity is 1207 times the transport coupling, λ_tr, over the square of the plasma energy in eV, times 0.99 for how fully 300 K excites the phonons, and times 0.97 for the rest: the current favours the states that scatter least, and the bands change within kT of the Fermi level. The rise with temperature and the value at 77 K are by Ziman's formula, which at 77 K lay 10 to 80% above the full Boltzmann equation in our tests.", "The mean free path isn't scaled to the converged plasma energy, and its convergence with the mesh for the Fermi surface wasn't checked. With an eighth of the points on the mesh for the Fermi surface, the resistivity comes out within 1%, and the wire's differs by under 1%. The full mesh's density of states is within 3% of the converged one. The phonons' own mesh wasn't refined. The phonons were calculated directly at none of the wavevectors that would double the primitive cell, so an instability there could be missed.", "The remaining notes are on the crystal's structure and ground state.", "Another structure of this formula, one from our own calculations in space group I4/mmm, lies 16 meV per atom below the crystal."]}, "run_times": {"this_property": ["PBEsol single point, 2 runs (5 atoms): 5 s (128 k-points) and 13 s (1,600 k-points) on 4 vCPUs (Intel Xeon).", "PBEsol relaxation (5 atoms, 675 k-points, 6 steps): 14 s on 4 vCPUs (Intel Xeon).", "PBEsol+SOC DFPT electron–phonon coupling with its ground state, Boltzmann resistivity and Eliashberg equations (5 atoms, 675 k-points, 25-point q-mesh, 5,400-point fine k- and q-mesh): 7.2 h on 60 vCPUs (Intel Xeon).", "Together these used 432 vCPU-hours."]}}